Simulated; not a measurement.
{"formula": "SrTiSiO5", "space_group": "C2/c", "property": "lattice thermal conductivity", "of": {"temperature_K": 300}, "method": {"name": "harmonic phonons by finite displacements in r²SCAN", "program": "Our DFT code for the forces and phonopy 4.13 for the interpolation, with our own scripts for the force constants and sums", "known_error": "In our tests of r²SCAN, 11 of 136 crystals with a measured structure had an imaginary mode, and in 7 crystals whose lowest mode was at 20i to 73i cm⁻¹, VASP's lay within 9 cm⁻¹ of it."}, "notes": ["Wavevectors q are in the reciprocal axes of the conventional cell. After ≡ comes the shortest equivalent one.", "The remaining notes are on the crystal's structure and ground state.", "In a wide-gap oxide of Ti, V, Nb, Ta, Mo or W, the gap in r²SCAN is typically 0 to 15% below the measured edge of absorption, by our tests."], "caution": "Some of these results are doubtful; see the notes after them.", "values": {"conductivity_W_per_m_K": null}, "structure": {"cell": {"a": 6.701, "b": 8.917, "c": 7.115, "beta": 113.64}, "sites": [["Sr", "4e", 0, 0.3314, 0.25], ["Ti", "4a", 0, 0, 0], ["Si", "4e", 0, 0.6858, 0.25], ["O", "4e", 0, 0.0611, 0.25], ["O", "8f", 0.0929, 0.2091, 0.6133], ["O", "8f", 0.1892, 0.4262, 0.9047]], "relaxed_in": "r²SCAN", "starting_structure": "a calculated one from the Alexandria database"}, "ground_state": {"method": "r²SCAN", "program": "our DFT code", "energy_above_hull_meV_per_atom": 4, "magnetic_order": "none"}, "notes_on_the_results": {"notes": ["No conductivity was calculated, since the Boltzmann equation needs every phonon to be real.", "There are imaginary modes at 1 of the 6 wavevectors that were calculated. The lowest calculated mode is 13i cm⁻¹ at the zone-boundary point q = (1, 0, 0) ≡ (0, 1, 0). It has 50% of its kinetic energy on Sr and 42% on Ti. Ti moves furthest. So the crystal would probably distort at 0 K, unless zero-point motion prevents it. Heat can make such a structure stable, which harmonic phonons can't show."]}, "run_times": {"this_property": ["Our DFT code, r²SCAN single point, 31 runs (16 atoms, 96 k-points): 18 to 26 s each on 4 vCPUs (AMD EPYC), summing to 12 min.", "Our DFT code, r²SCAN single point, 92 runs (32 atoms, 48 k-points): 12 to 25 s each on 16 vCPUs (AMD EPYC), summing to 29 min.", "Our DFT code, r²SCAN DFPT permittivity and Born charges with their ground state (16 atoms, 48 k-points, further k-points of its own for the field's response): 12 s on 16 vCPUs (AMD EPYC).", "phonopy, phonon spectrum and thermal properties from given force constants (16 atoms): 13 s on 4 vCPUs (Intel Xeon).", "phonopy, phonon density of states from given force constants (16 atoms): 5 s on 4 vCPUs (Intel Xeon).", "Together these used 8.5 vCPU-hours."]}}